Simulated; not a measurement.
{"formula": "YFeIr", "space_group": "Imma", "property": "orbital make-up of the electronic states", "method": {"name": "r²SCAN, with Löwdin's projections of the states", "program": "our DFT code", "known_error": "In our tests on 61 crystals, our DFT code and VASP agreed within 0.05 eV on a centre and 1 point on a share nine times in ten, but another choice of orbitals often changes a share by 10 to 60% of itself, and typically moves a centre by 0.1 eV, or by 0.3 for an early metal's d and 0.7 for a metal's p."}, "notes": ["Our DFT code projects the states on free atoms' orbitals, made orthogonal by Löwdin's method, and our own script averages over energy, so counts and shares are approximate.", "A shell's centre is the mean energy of the middle 80% of its filled states, over all its element's atoms, and its marks are the means around their 10% and 90% points. Its count includes its share of the bonds, so a formally empty shell has one too.", "Energies are from the Fermi level, and states are counted down to −12 eV, or −17 for Y 4d. A shell may have gaps between its marks, so its centre is a mean and needn't be a level. Weight in a distant band can pull a mark far out, and the centre too.", "Densities of states are of both spins, and are converged to about 5%, except beside narrow peaks and in dips. Those at the Fermi level are averaged over about 0.1 eV, so beside a steep edge they take in its tail.", "The rest of the states lies in shells that aren't named, such as most elements' outer s, or in no orbital, as between the atoms. Most metals' empty p shells aren't projected on, so their neighbours' counts and shares take in part of that weight.", "The d shell of Y is wide enough to take in part of the neighbours' states, so its weight in the filled states and at the Fermi level can be too high.", "These states are calculated without spin–orbit coupling, which would split Ir 5d.", "The remaining notes are on the crystal's structure and ground state.", "r²SCAN puts the magnetic metals Cr, Fe and Co too low in energy beside many of their compounds, so one that has been made can seem unstable, most of all where that element is among its competing phases.", "r²SCAN can give a metal moments that are too large, or that the real one lacks, and can choose the wrong order."], "values": {"filled_shells": {"Y 4d": {"electrons_per_atom": 2.2, "centre_eV": -2.52, "lower_mark_eV": -4.9, "upper_mark_eV": -0.5}, "Fe 3d": {"electrons_per_atom": 6.6, "centre_eV": -2.89, "lower_mark_eV": -4.6, "upper_mark_eV": -0.8}, "Ir 5d": {"electrons_per_atom": 8.1, "centre_eV": -2.87, "lower_mark_eV": -4.6, "upper_mark_eV": -1.1}}, "states_at_the_fermi_level_per_eV_per_atom": 0.55, "mean_states_per_eV_per_atom_in_ranges_from_the_fermi_level": {"−1.5 to 0 eV": 0.88, "−0.3 to 0 eV": 0.67, "0 to 0.3 eV": 0.52, "0 to 1.5 eV": 0.7}, "shares_at_the_fermi_level_percent": {"Fe 3d": 39, "Ir 5d": 21, "Y 4d": 21, "the rest": 20}, "states_at_the_fermi_level_per_eV_per_atom_of_its_element": {"Y 4d": 0.34, "Fe 3d": 0.64, "Ir 5d": 0.35}}, "structure": {"cell": {"a": 5.097, "b": 5.591, "c": 7.292}, "sites": [["Y", "4e", 0, 0.25, 0.6247], ["Fe", "4c", 0.25, 0.25, 0.25], ["Ir", "4a", 0, 0, 0]], "relaxed_in": "r²SCAN", "starting_structure": "a calculated one, made by putting other elements into a structure from the Materials Project or the Crystallography Open Database and relaxing it with the learned potential PET-OMat"}, "ground_state": {"method": "r²SCAN", "program": "our DFT code", "energy_above_hull_meV_per_atom": 4, "magnetic_order": "ferromagnetic"}, "notes_on_the_results": {"notes": ["Within 1.5 eV of the Fermi level the density of states, per eV and atom and averaged over about 0.1 eV, is highest (1.20) at the upper end of that range. Within 1.5 eV of the Fermi level it is lowest (0.50) at +0.15 eV."]}, "run_times": {"this_property": ["Our DFT code, r²SCAN single point with density of states (6 atoms, 9×9×9 k-mesh, 16×16×16 k-mesh for the density of states, spin-polarised): 48 s on 16 vCPUs (AMD EPYC)."]}}